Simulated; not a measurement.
{"formula": "CaGeO3", "space_group": "P-1", "property": "Bader charges", "method": {"name": "r²SCAN, with Bader's analysis of the density", "program": "our DFT code", "known_error": "In our tests on over 100 crystals, our DFT code's and VASP's mean charges of an element differed by 0.01 e in the median, and by about 0.3 e at most, in perchlorates, where our DFT code's match a calculation with all the electrons."}, "notes": ["A Bader charge is not an oxidation state: in a salt it's usually smaller, and in an alloy it also counts how the atoms share the space.", "Our own script averages the atoms' charges, and gives any maximum of the density on a bond between two like atoms of a non-metal or metalloid to those atoms.", "The remaining notes are on the crystal's structure and ground state.", "A crystal with this formula and space group has been made, but this one began from another, predicted structure, and needn't have the same arrangement of atoms.", "The gap in r²SCAN is typically 20 to 30% too narrow, by our tests."], "structure": {"cell": {"a": 6.835, "b": 6.846, "c": 9.399, "alpha": 84.84, "beta": 70.65, "gamma": 77.32}, "sites": [["Ca", "2i", 0.0652, 0.4325, 0.1678], ["Ca", "2i", 0.2436, 0.2746, 0.4924], ["Ca", "2i", 0.2821, 0.8932, 0.8681], ["Ge", "2i", 0.1505, 0.9091, 0.2162], ["Ge", "2i", 0.2781, 0.7748, 0.4965], ["Ge", "2i", 0.4786, 0.4427, 0.8093], ["O", "2i", 0.0288, 0.2451, 0.7408], ["O", "2i", 0.0905, 0.1015, 0.0964], ["O", "2i", 0.0947, 0.6247, 0.5651], ["O", "2i", 0.1984, 0.9793, 0.3776], ["O", "2i", 0.2246, 0.5455, 0.9171], ["O", "2i", 0.3617, 0.8837, 0.6165], ["O", "2i", 0.3737, 0.3717, 0.2286], ["O", "2i", 0.4096, 0.7788, 0.104], ["O", "2i", 0.4803, 0.358, 0.634]], "relaxed_in": "r²SCAN", "starting_structure": "a calculated one from the Alexandria database"}, "values": {"mean_charges_e": {"Ca": 1.65, "Ge": 2.41, "O": -1.35}, "mean_basin_volumes_Å3": {"Ca": 12.4, "Ge": 7.8, "O": 15.8}}, "ground_state": {"method": "r²SCAN", "program": "our DFT code", "energy_above_hull_meV_per_atom": 21, "magnetic_order": "none"}, "notes_on_the_results": {"notes": ["The remaining notes are on the crystal's structure and ground state.", "The crystal lies 21 meV per atom above another structure of this formula, one from the Materials Project in space group I4_1/a."]}, "run_times": {"this_property": ["Our DFT code, r²SCAN single point with Bader charges (30 atoms, 120 k-points): 34 s on 16 vCPUs (AMD EPYC)."]}}